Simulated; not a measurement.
{"formula": "CsZrSe2F", "space_group": "P2_1/m", "property": "relaxed structure and formation energy", "method": {"name": "r²SCAN+rVV10", "program": "dft"}, "notes": ["A learned potential took the relaxation's first steps, and DFT finished it. No distortion of lower symmetry was looked for, except any that an order of spins or orbitals brings, so the crystal may be unstable against one.", "The hull is built from a list of measured and predicted phases of these elements, in the same method. Most of those were relaxed by a learned potential and then loosely by DFT, which in a few left the potential's cell as it was.", "In our tests the cohesive energies of 22 transition metals missed by 0.4 eV per atom on average, and a compound carries its elements' errors in proportion.", "A label such as Se1 counts that element's sites, in the structure's order.", "Our list of phases has no other structure of this formula, so none was compared.", "The gap in r²SCAN+rVV10 is typically 20 to 30% too narrow, by our tests."], "caution": "Some of these results are doubtful; see the notes after them.", "values": {"formation_energy_eV_per_atom": -2.265, "energy_above_hull_meV_per_atom": 0, "cohesive_energy_eV_per_atom": 4.87, "band_gap_eV": 1.6, "gap_is_direct": false, "least_direct_gap_eV": 1.65, "density_g_per_cm3": 4.72, "volume_Å3_per_atom": 28.19, "magnetic_order": "none", "dimensions_of_bonding": 3, "is_polar": false, "nearest_neighbours_Å": {"Zr–F": 1.99, "Zr–Se": 2.63, "Cs–F": 2.88}, "neighbours": {"Cs": "2 F at 2.88 Å (85° apart) and 5 Se (1 at 3.60, 2 at 3.66 and 2 at 3.70 Å) [1 more Se at 3.98 Å]", "Zr": "1 F at 1.99 Å and 5 Se (2 at 2.63, 1 at 2.75 and 2 at 2.78 Å) [ZrFSe₅ octahedron, angles 86 to 96°]", "Se1": "2 Zr at 2.63 Å (96° apart) and 3 Cs (1 at 3.60 and 2 at 3.66 Å)", "Se2": "3 Zr (1 at 2.75 and 2 at 2.78 Å) and 2 Cs at 3.70 Å", "F": "1 Zr at 1.99 Å and 2 Cs at 2.88 Å"}, "shortest_distances_of_other_pairs_Å": {"Cs–Cs": 3.91, "Zr–Zr": 3.91}, "lowest_mixture_of_other_formulas": [{"formula": "Cs2ZrSe3", "space_group": "Cmcm", "share_of_atoms": 0.48, "formation_energy_eV_per_atom": -1.641, "structure_is_from": "the Materials Project"}, {"formula": "CsZrF5", "space_group": "Cmce", "share_of_atoms": 0.28, "formation_energy_eV_per_atom": -3.896, "structure_is_by_analogy": true}, {"formula": "ZrSe2", "space_group": "P-3m1", "share_of_atoms": 0.24, "formation_energy_eV_per_atom": -1.57, "structure_is_from": "the Materials Project"}], "energy_above_that_mixture_meV_per_atom": -9}, "structure": {"cell": {"a": 8.321, "b": 3.911, "c": 9.213, "beta": 109.92}, "sites": [["Cs", "2e", 0.1646, 0.25, 0.2861], ["Zr", "2e", 0.3475, 0.25, 0.8135], ["Se", "2e", 0.6194, 0.25, 0.3659], ["Se", "2e", 0.6895, 0.25, 0.9866], ["F", "2e", 0.0934, 0.25, 0.7238]], "relaxed_in": "r²SCAN+rVV10", "before_relaxation": {"source": "a guess, made by putting other elements into another crystal's structure, and relaxing or resizing it with learned potentials", "space_group": "P2_1/m", "cell": {"a": 8.307, "b": 3.936, "c": 9.503, "beta": 108.53}, "sites": [["Cs", "2e", 0.1874, 0.25, 0.3018], ["Zr", "2e", 0.3351, 0.25, 0.8284], ["Se", "2e", 0.6519, 0.25, 0.3554], ["Se", "2e", 0.6777, 0.25, 0.9693], ["F", "2e", 0.0827, 0.25, 0.7732]]}}, "notes_on_the_results": {"notes": ["The crystal's relaxation moved far from the starting structure.", "Through its 5 Se and 1 F, Zr shares edges with 4 Zr. That count leaves out Cs.", "The formation energy is relative to bcc Cs, ω-Zr (lower in r²SCAN+rVV10 than its usual form), trigonal Se and F₂ molecules.", "No moments survive from a start with parallel spins.", "The band gap is indirect, from Γ to the zone-boundary point k = (0, 0, 0.5). The least direct gap lies at Γ. Here k is in the reciprocal axes of the conventional cell."], "on_the_method": {"known_error": "On compounds with a large volume per atom in our tests, it missed measured formation enthalpies by 0.06 eV per atom and volumes by 1.7% on average. Its competing phases and elements may have used any of our builds. Put on one zero, their energies agreed within 0.13 meV per atom in nine of ten, but about one magnetic run in fifty ended in another state."}}, "run_times": {"relaxation_and_ground_state": ["The learned potential PET-MAD, first guess at the structure, which DFT may not use (10 atoms): 10 s on 4 vCPUs (AMD EPYC).", "r²SCAN+rVV10 single point (10 atoms, 36 k-points, spin-polarised): 22 s on 4 vCPUs (Intel Xeon).", "r²SCAN+rVV10 single point (10 atoms, 144 k-points): 9 s on 16 vCPUs (Intel Xeon).", "r²SCAN+rVV10 relaxation (10 atoms, 36 k-points, 10 steps): 18 s on 16 vCPUs (Intel Xeon).", "r²SCAN+rVV10 single point with band energies (10 atoms, 36 k-points, bands at 89 k-points): 12 s on 16 vCPUs (Intel Xeon).", "r²SCAN+rVV10 single point with band energies (10 atoms, 36 k-points, bands at 35 k-points): 24 s on 4 vCPUs (Intel Xeon).", "Together these used 14 vCPU-minutes."]}}